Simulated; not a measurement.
{"formula": "La2Pd3AuAs4", "space_group": "P-4m2", "property": "plasma frequency and Fermi velocity", "method": {"name": "r²SCAN", "program": "The DFT code and BoltzTraP2 26.3.1", "known_error": "In our tests on 28 metals, its plasma frequencies missed the measured ones by 13% in the median and were mostly too high, most of all in the magnets Fe and FeSn, at 1.7 and 2.6 times the measured."}, "notes": ["BoltzTraP2 interpolated the bands from 1617 irreducible k-points. The sums over the Fermi surface are at 300 K, without spin–orbit coupling. The plasma frequency is Drude's, unscreened. All electrons are taken to have one mean free path λ, which isn't calculated. Correlations that make electrons heavier are left out."], "values": {"plasma_frequency_eV": 3.43, "rms_fermi_velocity_1e5_m_per_s": 5.04, "resistivity_times_mean_free_path_1e-16_ohm_m2": 22.9, "lowest_plasma_frequency_eV": 2.53, "highest_plasma_frequency_eV": 3.8, "resistivity_times_mean_free_path_along_best_axis_1e-16_ohm_m2": 18.9, "resistivity_times_mean_free_path_along_worst_axis_1e-16_ohm_m2": 39.7}, "structure": {"cell": {"a": 4.513, "c": 9.896}, "sites": [["La", "2g", 0, 0.5, 0.2542], ["Pd", "1a", 0, 0, 0], ["Pd", "2g", 0, 0.5, 0.6127], ["Au", "1b", 0.5, 0.5, 0], ["As", "1c", 0.5, 0.5, 0.5], ["As", "1d", 0, 0, 0.5], ["As", "2g", 0, 0.5, 0.863]], "relaxed_in": "r²SCAN", "starting_structure": "a calculated one from the Alexandria database"}, "ground_state": {"method": "r²SCAN", "program": "dft", "energy_above_hull_meV_per_atom": 23, "magnetic_order": "none"}, "notes_on_the_results": {"notes": ["The plasma frequency is 3.80 eV in the ab plane and 2.53 along c, with a root mean square of 3.43. On their own k-mesh, these sums have 0.36 states per eV and atom at the Fermi level.", "The resistivity times λ is 18.9 × 10⁻¹⁶ Ω m² in the ab plane and 39.7 along c, with a harmonic mean of 22.9."]}, "run_times": {"this_property": ["r²SCAN single point with band energies (10 atoms, 216 k-points, bands at 50 k-points): 29 s on 4 vCPUs (AMD EPYC).", "r²SCAN single point with band energies, 9 runs (10 atoms, 216 k-points): from 12 s (bands at 115 k-points) to 61 s (bands at 660 k-points) on 16 vCPUs (AMD EPYC), summing to 5.4 min.", "BoltzTraP2, band interpolation and Boltzmann transport, 5 runs (10 atoms, 6 bands): from 3 s (50 irreducible k-points) to 17 s (1,617 irreducible k-points) on 4 vCPUs (AMD EPYC), summing to 31 s.", "Together these used 90 vCPU-minutes."]}}